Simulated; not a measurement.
{"formula": "U3Si", "space_group": "I4/mcm", "property": "relaxed structure and ground state", "method": {"name": "BEEF-vdW", "program": "VASP 6.6.1", "in_general": "The crystal is relaxed with density functional theory in VASP, a plane-wave PAW code, using BEEF-vdW, a nonlocal van der Waals functional that was trained on molecules, solids and surfaces, with spin. DFT starts from a learned potential's guess (PET-MAD or PET-OMat) where that lies near the starting structure, and from the starting structure too where the guess goes far. A few collinear magnetic orders are tried wherever a moment survives, and the relaxation keeps the starting symmetry unless such an order lowers it. All this is at 0 K, for perfectly ordered crystals, without zero-point energy, spin–orbit coupling or a Hubbard U. VASP gives the energies, forces and stresses, and our own optimiser moves the atoms and the cell, with the stress corrected for the finite cutoff.", "caveats": ["Spin–orbit coupling, which is left out, splits the 5f bands of uranium, and DFT can miss strong correlation in them, so the real states at the Fermi level may be quite different."]}, "notes": ["Uranium has no stable isotope, so this crystal is radioactive."], "caution": "Some of these results are doubtful; see the notes after them.", "values": {"volume_Å3_per_atom": 19.41, "density_g_per_cm3": 15.87, "formation_energy_eV_per_atom": -0.271, "band_gap_eV": 0.0, "magnetic_order": "none"}, "structure": {"cell": {"a": 6.019, "c": 8.573}, "sites": [["U", "4b", 0, 0.5, 0.25], ["U", "8h", 0.2231, 0.7231, 0], ["Si", "4a", 0, 0, 0.25]], "relaxed_in": "BEEF-vdW", "starting_structure": "a measured one from the Crystallography Open Database", "before_relaxation": {"space_group": "I4/mcm", "cell": {"a": 6.033, "c": 8.69}, "sites": [["U", "4b", 0, 0.5, 0.25], ["U", "8h", 0.226, 0.726, 0], ["Si", "4a", 0, 0, 0.25]]}}, "measured": ["Measured at an unlisted temperature: a = 6.033 Å and c = 8.690 Å (Kimmel and Nadiv, Acta Crystallographica B 31, 1351, 1975; COD 2106537). The relaxed volume is 1.8% smaller. In the measured cell, the relaxed fractional coordinates put every atom within 0.03 Å of its measured place."], "notes_on_the_results": {"notes": ["Relaxed U₃Si: space group I4/mcm, 8 atoms in the primitive cell, 19.41 Å³ per atom, 15.87 g/cm³", "Neighbours: U1 has 8 U (4 at 2.86 and 4 at 3.19 Å) and 4 Si at 3.01 Å [cuboctahedron]. U2 has 8 U (2 at 2.86, 4 at 3.03 and 2 at 3.19 Å) and 4 Si at 3.03 Å [cuboctahedron]. Si has 12 U (4 at 3.01 and 8 at 3.03 Å) [cuboctahedron].", "Formation energy: −0.271 eV per atom, from α-U (space group Cmcm) and Si (space group Fd-3m).", "Magnetism: undecided, since the lowest states are too close to rank with confidence. One has a net moment of 0.8 μB per formula unit, and the results here are for another, which has no moments.", "This is the lowest state found from two collinear starts. On the structure relaxed from parallel spins, rougher runs with fewer k-points give the states these energies in meV per U: no moments, 0; parallel (0.3 μB on U), +1.1.", "Band gap (BEEF-vdW): none, so it is a metal. The density of states at the Fermi level, averaged over about 0.1 eV, is 2.24 per eV per atom. Spin–orbit coupling, which is left out, splits the 5f bands of uranium, and DFT can miss strong correlation in them, so the real states at the Fermi level may be quite different."]}, "run_times": {"this_calculation": ["VASP, BEEF-vdW single point, 4 runs (8 atoms): from 71 s (144 k-points, light settings) to 8.6 min (144 k-points, spin-polarised, light settings) on 16 vCPUs (AMD EPYC), summing to 13 min.", "The learned potential PET-OMat, finite-difference Hessian to precondition DFT's relaxation (8 atoms): 11 s on 4 vCPUs (AMD EPYC).", "VASP, BEEF-vdW relaxation (8 atoms, 5×5×5 k-mesh, 4 steps): 5.0 min on 16 vCPUs (AMD EPYC).", "VASP, BEEF-vdW single point with band energies (8 atoms, 7×7×7 k-mesh, bands at 94 k-points): 1.9 min on 16 vCPUs (Intel Xeon).", "Together these used 5.4 vCPU-hours."]}}